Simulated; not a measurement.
{"fragment": "SiHCl3", "formula": "SiHCl3", "covered_by": "Br*, 10 in the cell, or 7.4 a nm²", "face": "Mo₃Si(110)", "about": "Part of a network of reactions for the thermal atomic layer deposition of Mo3Si on itself. The slab was cut from the crystal at rev-vdW-DF2's lattice (a = 4.891 Å), and is 6.7 Å thick, with its lowest 44% of atoms held and Si outermost. In rev-vdW-DF2 it had the lowest surface energy of 15 endings of 5 low-index faces that aren't polar, each in its smallest cell, at chemical potentials midway between those of the film's equilibria with its two neighbouring solids. In rev-vdW-DF2's tests of this slab with Cl, CO and an adatom, a finer k-mesh than the energies' moved an energy of adsorption by up to 0.008 eV (0.5%), a wider cell (where the site was the same) by 0.005 eV (0.3%), and more held layers by 0.05 eV (3.1%), where the percentages are of those energies' mean size.", "method": "Plane-wave PAW DFT in our DFT code. rev-vdW-DF2 made the structures and vibrations, from starts that learned potentials proposed, and r²SCAN+rVV10, optB88-vdW and RPBE are single points on those structures. optB88-vdW is close kin to rev-vdW-DF2, so their agreement shows little. RPBE has no dispersion, so it binds large fragments too weakly, to the slab and to each other. A star marks what is adsorbed. Energies are electronic, with no zero-point energy unless they say so. PET-MAD ran with D3 dispersion. The slab is Mo48Si24, with its lowest 32 atoms held, in a cell of 1.35 nm² by 27.5 Å, with a dipole correction. Its k-mesh is 2×2 shifted for structures and 3×3 shifted for energies, which are extrapolated from a Gaussian smearing of 0.2 eV. Each energy had a search for lower electronic states. rev-vdW-DF2's also tested for a magnet, and the other methods have spin only where it found one. In a bond or a structure the slab's atoms are marked (s) and the layer's (l), and z is from the slab's highest atom under the layer alone. Atoms count as bonded within 1.22 times the sum of their covalent radii plus 0.1 Å, and hollows of different stacking aren't told apart. Wavenumbers are with the slab held still, so by the reduced mass the stretch of a bond to one of its atoms is too low, by up to about half where that atom is much the lighter. The layer is held still too, so the stretch of a heavy atom's bond to one of its light atoms can be several times too low. The layer's copies are spectators, and whatever the equation names is added to them. Every structure has that same count, which stay whole on the slab but are arranged anew, and its energy is taken against the layer alone, as its own search arranged it, which needn't be the lowest way. What is added can squeeze the spectators into the rest of a small cell, which can cost more than on a wide face at this coverage. Only a metal atom that is added, bare or in a complex, may bond to spectators, and not if one of its ligands is their like. Any other bond to one counts as another species, and so as another step. Whether such a layer would form, or last at a process's temperature, isn't tested here.", "the_layer_alone_in_rev-vdW-DF2": {"copies_by_their_bonds": {"Br to 1 Mo and 1 Si": 6, "Br to 1 Mo": 2, "Br to 1 Si": 2}}, "known_errors": ["Against 9 binding energies of H, O and small molecules on Ru, Rh and Ir, derived from measurements, the mean absolute error was 0.33 eV (29% of the mean size) in rev-vdW-DF2, 0.49 (43%) in r²SCAN+rVV10, 0.33 (29%) in optB88-vdW and 0.29 (25%) in RPBE. In rev-vdW-DF2, all of them were too strong. RPBE's error is mostly that of NH₃ and two alkanes, which it binds too weakly or not at all. In rev-vdW-DF2, 7 differences between them of over 0.2 eV (0.61 on average) were 25% off, and 100% had the right sign. So rev-vdW-DF2 missed our pass mark (0.2 eV and 25%, with differences under 50% off and 85% right in sign). Trends between faces are barely tested. No measured case had a halogen, a precursor or a large ligand, or was on Mo or a compound.", "That check is of clean faces. Among spectators only two values were checked, water's binding among O on Ru and CO's barrier to burning among O on Rh (with 0.44 of a layer, against the measured 0.5), and the mean absolute error was 0.18 eV (20% of the mean size) in rev-vdW-DF2, 0.33 (37%) in r²SCAN+rVV10, 0.18 (21%) in optB88-vdW and 0.27 (30%) in RPBE. These are too few for a pass.", "A lower arrangement may exist. A fragment that is no step's reactant has seldom had such a start.", "Of 161 random states and tops on covered faces, a search twice as long from another seed found one lower by over 0.1 eV for 29 (18%), by 1.12 eV at most, and only a higher one for 25. It found one for 1 of the 2 that had none.", "In 14 random cases with no spin in the narrower cells, VASP's r²SCAN+rVV10 gave the saddles' heights over their two ends within 0.008 eV of this program's on average (1.0% of their mean size), and 0.04 eV at worst."], "search": "The learned potential PET-MAD relaxed 56 starts, and then 32 changes to the lowest. The starts brought the free molecule down onto the layer or into a hole in it, or took its poses from the clean face, so a lower form may lie behind a barrier. Another learned potential relaxed the lowest again. DFT relaxed 4 of the proposed structures.", "reaction": "SiHCl3(g) → SiHCl3*", "its_energy_eV": {"covered": {"rev-vdW-DF2": -0.32, "r²SCAN+rVV10": -0.35, "optB88-vdW": -0.44, "RPBE": 0.24, "range": "0.68 eV, 201% of their mean size (0.12 eV without RPBE)", "signs": "differ, but only by RPBE's"}, "clean": {"rev-vdW-DF2": -0.49, "r²SCAN+rVV10": -0.52, "optB88-vdW": -0.56, "RPBE": 0.21}}, "rise_from_the_clean_face_eV": {"rev-vdW-DF2": 0.17, "r²SCAN+rVV10": 0.16, "optB88-vdW": 0.12, "RPBE": 0.03, "range": "0.14 eV, 117% of their mean size (0.05 eV without RPBE)", "signs": "too near zero to tell"}, "in_rev-vdW-DF2": {"bonded": "it lies clear of the slab", "bonded_on_the_clean_face": "H to 1 Mo", "bonds_to_the_slab_Å": "none, and the nearest contact is 3.51 Å", "own_bonds_Å": {"Cl1–Si2": 2.04, "Si2–H3": 1.47, "Si2–Cl4": 2.04, "Si2–Cl5": 2.05}, "bader_charge_e": -0.01, "bader_charges_e": {"Cl1": -0.73, "Si2": 2.8, "H3": -0.62, "Cl4": -0.73, "Cl5": -0.73}, "work_function_eV": {"the_layer_alone": 5.41, "with_it": 5.56}, "wavenumbers_cm-1": "12 16 17 33 36 56 164 167 239 465 567 572 759 789 2246", "to_the_nearest_spectators_Å": ["H3–Br(l) 2.86", "Si2–Br(l) 3.84", "Cl4–Br(l) 3.88"], "structure_Å": "Cl1 0.00 0.00 5.49; Si2 -1.67 0.79 4.61; H3 -1.54 0.69 3.14; Cl4 -1.88 2.75 5.14; Cl5 -3.32 -0.26 5.21; Br(l) 0.13 -1.11 1.66; Br(l) -4.01 1.67 1.70; Br(l) -1.42 4.39 1.64"}, "notes": ["SiHCl3* is bound differently on the clean face (H to 1 Mo), so the two faces' values are of unlike states."], "run_times": ["a search for a fragment's layers with the learned potential PET-MAD (92 atoms): 2,892 s on 16 vCPUs (AMD EPYC).", "anneals by molecular dynamics, and relaxations with a learned potential, and not DFT (82 atoms): 86 s on one shared H100.", "relaxations with a learned potential, and not DFT, 2 runs (82 to 87 atoms): 2 s each on one shared H100.", "rev-vdW-DF2 relaxation of a slab in our DFT code, 9 runs (82 to 87 atoms): 75 to 443 s each on 16 vCPUs (AMD EPYC, Intel Xeon).", "rev-vdW-DF2 single point on a slab in our DFT code, with a search for lower electronic states, 4 runs (82 to 87 atoms): 53 to 455 s each on 16 vCPUs (AMD EPYC, Intel Xeon).", "a search for a fragment's poses with the learned potential PET-MAD (77 atoms): 608 s on 16 vCPUs (AMD EPYC).", "a search for a fragment's poses among spectators with the learned potential PET-MAD (87 atoms): 393 s on 16 vCPUs (AMD EPYC).", "r²SCAN+rVV10 single point on a slab in our DFT code, with a search for lower electronic states, 2 runs (82 to 87 atoms): 157 to 296 s each on 16 vCPUs (AMD EPYC, Intel Xeon).", "optB88-vdW single point on a slab in our DFT code, with a search for lower electronic states, 2 runs (82 to 87 atoms): 97 to 193 s each on 16 vCPUs (Intel Xeon).", "RPBE single point on a slab in our DFT code, with a search for lower electronic states, 2 runs (82 to 87 atoms): 39 to 46 s each on 16 vCPUs (AMD EPYC).", "rev-vdW-DF2 force constants of an adsorbate by finite differences in our DFT code (87 atoms): 1,855 s on 16 vCPUs (Intel Xeon)."]}